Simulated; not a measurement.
{"formula": "BaSrGa4O8", "space_group": "P-31m", "property": "band gap under pressure", "method": {"name": "r²SCAN, from cells of slightly less and more volume with the shape and atoms relaxed, at 0 K", "program": "dft", "known_error": "In our tests of r²SCAN on nine mostly stiff crystals without moments, the gap's dE/d ln V was on average 1.0 eV from the measured one and its dE/dP 7 meV per GPa, though a soft crystal's error per GPa can be many times that."}, "notes": ["The remaining notes are on the crystal's structure and ground state.", "The gap in r²SCAN is typically 20 to 30% too narrow, by our tests."], "structure": {"cell": {"a": 5.382, "c": 8.126}, "sites": [["Ba", "1a", 0, 0, 0], ["Sr", "1b", 0, 0, 0.5], ["Ga", "4h", "1/3", "2/3", 0.2246], ["O", "2c", "1/3", "2/3", 0], ["O", "6k", 0.345, 0, 0.2909]], "relaxed_in": "r²SCAN", "starting_structure": "a calculated one from the Open Quantum Materials Database"}, "values": {"gap_slope_with_pressure_meV_per_GPa": 41.5, "gap_slope_with_log_volume_eV": -4.15, "least_direct_gap_slope_with_log_volume_eV": -3.92, "hydrostatic_bulk_modulus_GPa": 100}, "ground_state": {"method": "r²SCAN", "program": "dft", "energy_above_hull_meV_per_atom": 15, "band_gap_eV": 3.49, "magnetic_order": "none"}, "notes_on_the_results": {"notes": ["With 2% less and more volume (steps of 0.02 in ln V), and the shape and atoms relaxed, the pressure changes by +2.11 and −1.90 GPa, which is a bulk modulus of 100 GPa. Each 1% of volume changes a by 0.27% and c by 0.45%.", "The r²SCAN gap changes by +84 meV when squeezed and by −82 meV when stretched, so dE/d ln V is −4.15 eV and dE/dP is 41.5 meV per GPa.", "The least direct gap changes by +79 meV when squeezed and by −77 meV when stretched, so its dE/d ln V is −3.92 eV and its dE/dP is 39.2 meV per GPa.", "The remaining notes are on the crystal's structure and ground state.", "The crystal lies 15 meV per atom above another structure of this formula, one from OQMD in space group Imm2."]}, "run_times": {"this_property": ["r²SCAN relaxation in a fixed cell, 5 runs (14 atoms, 245 k-points): from 7 s (2 steps) to 12 s (5 steps) on 16 vCPUs (AMD EPYC), summing to 48 s.", "r²SCAN single point with band energies, 3 runs (14 atoms, 48 k-points): from 9 s (bands at 25 k-points) to 13 s (bands at 34 k-points) on 4 vCPUs (AMD EPYC), summing to 31 s.", "Together these used 15 vCPU-minutes."]}}